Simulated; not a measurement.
{"material": "monolayer SnS₂ on ZrSiTe", "family": "contacts to monolayer semiconductors", "design": {"channel": "SnS2", "contact": "ZrSiTe", "face": null}, "system": "monolayer SnS₂ on ZrSiTe", "channel": "SnS₂", "contact": "ZrSiTe", "contact_structure": "ZrSiS type", "contact_face": "(001)", "method": "One unstrained sheet on a slab of the contact, relaxed in r²SCAN+rVV10 by our DFT code, with 0.1 eV of Gaussian smearing, from a structure that the learned potential PET-MAD had chosen and relaxed. The free sheet's HSE06 band edges, with spin–orbit shifts from r²SCAN in VASP, are placed by the electrostatic potential at the sheet's innermost atoms. The values are the cells' weighted mean.", "check_against_measurements": {"summary": "Against published spectra of 18 monolayers on clean conductors (such as those of Bruix et al.), hole barriers were 0.20 eV off (root mean square, and 0.64 at worst), and the change from one channel to another 0.13 eV off, while three monolayer transistors' electron barriers (Xing et al. and Liu et al.) were 0.16 to 0.63 eV under the calculated ones. The change from one contact to another is much less sure: in those spectra it was 0.23 eV off, no better than predicting no change (0.20), and in devices, mostly of thicker flakes that were calculated as one sheet, it was 0.34 eV off against 0.42, a gain that rests on one laboratory's series, with only 5 of 14 large calculated changes measured at half their size or more. One more measured contact gave no result, as its relaxation didn't settle. A later comparison, with one spectrum each of MoSSe, WSSe, PtTe₂, phosphorene, arsenene and PbI₂ (such as that of Sakano et al.), was worse: their hole barriers were 0.38 eV off (0.73 for phosphorene), and a change of channel 0.41 eV, against 0.73 for predicting none. Beyond those, only the dichalcogenides of Mo and W, PtSe₂, InSe and GaSe were compared. The other properties, the metallic compounds and most of the other contacts weren't.", "properties": {"electron barrier": {"bar": "missed, with an error of 0.23 eV in a change of contact in spectra, against 0.20 for predicting no change, though it met the bar in devices and, over all the spectra, for a change of channel", "least_change_taken_as_resolved": "0.45 eV"}, "hole barrier": {"bar": "missed, with an error of 0.23 eV in a change of contact in spectra, against 0.20 for predicting no change, though it met the bar in devices and, over all the spectra, for a change of channel", "least_change_taken_as_resolved": "0.45 eV"}}, "failed": {"a barrier's change between two contacts, against spectra": "an error in a change of 0.23 eV, against a bar of 0.40 and 0.20 for predicting no change, though it beat that against devices"}}, "limits": "This is an ideal, clean and static contact to an undoped sheet, unlike a metal that is evaporated straight onto one. The free sheet's edges are moved rigidly, which leaves out the contact's screening of the gap and the mixing of their states. Barriers read from transistors can be far lower. Only pure Fe, Co and Ni have spin, and no charge density wave is looked for, though a contact's free top layer can relax into one. The sheet can shift one thin slab's work function by up to about 0.3 eV.", "definitions": "The electron barrier is the sheet's conduction edge less the Fermi level, and the hole barrier the Fermi level less its valence edge. The spacing is between the two facing planes of atoms. The work of separation parts the two without letting either relax.", "free_sheet": {"structure": "1T", "lattice_A": [3.655, 3.655], "ionisation_energy_eV": 7.399, "electron_affinity_eV": 4.935}, "values": {"electron_barrier_eV": 0.293, "hole_barrier_eV": 2.17, "work_function_of_slab_underside_eV": 4.913, "vacuum_level_change_on_adding_sheet_eV": 0.318, "rigid_work_of_separation_J_per_m2": 0.248, "spacing_between_outer_planes_A": 3.485}, "cells": [{"contact_thickness": "1 layer", "contact_strains": [0.0309, -0.0081], "area_A2": 69.42, "weight": 0.536, "values": {"electron_barrier_eV": 0.299, "hole_barrier_eV": 2.165, "work_function_of_slab_underside_eV": 4.944, "vacuum_level_change_on_adding_sheet_eV": 0.293, "rigid_work_of_separation_J_per_m2": 0.243, "spacing_between_outer_planes_A": 3.489}, "largest_force_eV_per_A": 0.028, "structure_from_learned_potential": {"cell_A": [[3.655, 0.0, 0.0], [-0.0, 18.993, 0.0], [0.0, 0.0, 27.515]], "symbols": ["Sn", "S", "S", "Sn", "S", "S", "Sn", "S", "S", "Sn", "S", "S", "Sn", "S", "S", "Sn", "S", "S", "Te", "Te", "Te", "Te", "Te", "Zr", "Zr", "Zr", "Zr", "Zr", "Si", "Si", "Si", "Si", "Si", "Si", "Si", "Si", "Si", "Si", "Zr", "Zr", "Zr", "Zr", "Zr", "Te", "Te", "Te", "Te", "Te"], "positions_A": [[2.606, 3.339, 18.944], [2.605, 5.406, 20.486], [4.442, 4.442, 17.51], [4.427, 6.502, 19.056], [4.424, 8.619, 20.515], [6.245, 7.548, 17.58], [2.604, 9.66, 19.038], [2.602, 11.827, 20.394], [4.441, 10.651, 17.513], [4.425, 12.818, 18.876], [4.425, 14.972, 20.254], [6.243, 13.824, 17.354], [2.604, 15.987, 18.762], [2.604, 18.088, 20.236], [4.441, 17.058, 17.288], [4.43, 19.164, 18.797], [4.427, 21.219, 20.353], [6.25, 20.278, 17.364], [0.006, 15.198, 13.954], [-0.006, 11.404, 13.951], [0.014, 7.597, 13.957], [-0.008, 3.79, 13.946], [0.005, -0.006, 13.952], [1.826, 13.298, 12.602], [1.832, 9.497, 12.604], [1.831, 5.695, 12.604], [1.825, 1.892, 12.601], [1.834, 17.092, 12.601], [0.001, 13.298, 10.474], [0.002, 9.499, 10.476], [0.002, 5.7, 10.476], [0.0, 1.901, 10.473], [0.003, 17.095, 10.473], [1.829, 15.196, 10.49], [1.828, 11.397, 10.491], [1.83, 7.598, 10.492], [1.827, 3.799, 10.49], [1.829, -0.0, 10.49], [0.0, 15.194, 8.368], [0.0, 11.396, 8.368], [0.0, 7.597, 8.368], [0.0, 3.799, 8.368], [0.0, 0.0, 8.368], [1.828, 13.295, 7.0], [1.828, 9.496, 7.0], [1.828, 5.698, 7.0], [1.828, 1.899, 7.0], [1.828, 17.094, 7.0]]}, "structure_after_dft": {"cell_A": [[3.655, 0.0, 0.0], [-0.0, 18.993, 0.0], [0.0, 0.0, 27.515]], "symbols": ["Sn", "S", "S", "Sn", "S", "S", "Sn", "S", "S", "Sn", "S", "S", "Sn", "S", "S", "Sn", "S", "S", "Te", "Te", "Te", "Te", "Te", "Zr", "Zr", "Zr", "Zr", "Zr", "Si", "Si", "Si", "Si", "Si", "Si", "Si", "Si", "Si", "Si", "Zr", "Zr", "Zr", "Zr", "Zr", "Te", "Te", "Te", "Te", "Te"], "positions_A": [[2.604, 3.34, 18.951], [2.607, 5.401, 20.51], [4.442, 4.449, 17.531], [4.428, 6.5, 19.08], [4.424, 8.627, 20.528], [6.243, 7.538, 17.603], [2.604, 9.658, 19.038], [2.608, 11.834, 20.387], [4.445, 10.64, 17.515], [4.428, 12.818, 18.862], [4.425, 14.976, 20.236], [6.242, 13.82, 17.344], [2.602, 15.99, 18.74], [2.604, 18.089, 20.219], [4.441, 17.062, 17.274], [4.428, 19.167, 18.778], [4.426, 21.21, 20.354], [6.246, 20.292, 17.36], [0.004, 15.198, 13.95], [-0.013, 11.406, 13.947], [0.012, 7.599, 13.955], [-0.013, 3.789, 13.945], [0.004, -0.006, 13.949], [1.823, 13.299, 12.605], [1.828, 9.498, 12.609], [1.828, 5.697, 12.61], [1.823, 1.894, 12.606], [1.833, 17.093, 12.606], [-0.002, 13.296, 10.471], [-0.0, 9.497, 10.474], [-0.0, 5.698, 10.474], [-0.002, 1.898, 10.472], [0.002, 17.094, 10.471], [1.828, 15.195, 10.494], [1.826, 11.397, 10.495], [1.828, 7.598, 10.498], [1.826, 3.798, 10.496], [1.828, -0.002, 10.494], [0.0, 15.194, 8.362], [0.0, 11.396, 8.362], [0.0, 7.597, 8.362], [0.0, 3.799, 8.362], [0.0, 0.0, 8.362], [1.828, 13.295, 7.013], [1.828, 9.496, 7.013], [1.828, 5.698, 7.013], [1.828, 1.899, 7.013], [1.828, 17.094, 7.013]]}}, {"contact_thickness": "1 layer", "contact_strains": [-0.0081, -0.0182], "area_A2": 92.56, "weight": 0.464, "values": {"electron_barrier_eV": 0.287, "hole_barrier_eV": 2.177, "work_function_of_slab_underside_eV": 4.879, "vacuum_level_change_on_adding_sheet_eV": 0.346, "rigid_work_of_separation_J_per_m2": 0.253, "spacing_between_outer_planes_A": 3.48}, "largest_force_eV_per_A": 0.008, "structure_from_learned_potential": {"cell_A": [[3.655, 0.0, 0.0], [-0.0, 25.324, 0.0], [0.0, 0.0, 27.754]], "symbols": ["Sn", "S", "S", "Sn", "S", "S", "Sn", "S", "S", "Sn", "S", "S", "Sn", "S", "S", "Sn", "S", "S", "Sn", "S", "S", "Sn", "S", "S", "Te", "Te", "Te", "Te", "Te", "Te", "Te", "Zr", "Zr", "Zr", "Zr", "Zr", "Zr", "Zr", "Si", "Si", "Si", "Si", "Si", "Si", "Si", "Si", "Si", "Si", "Si", "Si", "Si", "Si", "Zr", "Zr", "Zr", "Zr", "Zr", "Zr", "Zr", "Te", "Te", "Te", "Te", "Te", "Te", "Te"], "positions_A": [[1.048, 10.724, 19.027], [1.044, 12.769, 20.59], [2.868, 11.846, 17.604], [2.877, 13.888, 19.179], [2.876, 15.95, 20.72], [4.711, 14.987, 17.741], [1.045, 17.044, 19.288], [1.044, 19.157, 20.754], [2.865, 18.095, 17.814], [2.878, 20.201, 19.278], [2.878, 22.358, 20.666], [4.714, 21.201, 17.765], [1.047, 23.355, 19.157], [1.049, 25.536, 20.494], [2.865, 24.332, 17.622], [2.884, 26.516, 18.973], [2.882, 28.67, 20.36], [4.724, 27.528, 17.456], [1.049, 29.691, 18.877], [1.047, 31.8, 20.34], [2.865, 30.759, 17.4], [2.881, 32.874, 18.898], [2.878, 34.934, 20.437], [4.718, 33.987, 17.456], [-0.007, 21.711, 14.12], [0.009, 18.087, 14.113], [-0.008, 14.463, 14.119], [0.007, 10.843, 14.106], [-0.001, 7.231, 14.108], [-0.003, 3.62, 14.108], [0.006, 0.007, 14.109], [1.829, 19.898, 12.706], [1.829, 16.274, 12.706], [1.825, 12.657, 12.701], [1.832, 9.038, 12.697], [1.823, 5.424, 12.698], [1.832, 1.81, 12.698], [1.825, 23.516, 12.702], [0.0, 19.898, 10.566], [0.0, 16.28, 10.566], [-0.001, 12.662, 10.563], [0.001, 9.044, 10.56], [-0.002, 5.427, 10.561], [0.001, 1.809, 10.561], [-0.001, 23.515, 10.564], [1.826, 21.706, 10.561], [1.827, 18.088, 10.562], [1.826, 14.47, 10.56], [1.827, 10.852, 10.558], [1.826, 7.234, 10.556], [1.826, 3.617, 10.557], [1.827, -0.001, 10.558], [0.0, 21.706, 8.429], [0.0, 18.089, 8.429], [0.0, 14.471, 8.429], [0.0, 10.853, 8.429], [0.0, 7.235, 8.429], [0.0, 3.618, 8.429], [0.0, 0.0, 8.429], [1.828, 19.897, 7.0], [1.828, 16.28, 7.0], [1.828, 12.662, 7.0], [1.828, 9.044, 7.0], [1.828, 5.427, 7.0], [1.828, 1.809, 7.0], [1.828, 23.515, 7.0]]}, "structure_after_dft": {"cell_A": [[3.655, 0.0, 0.0], [-0.0, 25.324, 0.0], [0.0, 0.0, 27.754]], "symbols": ["Sn", "S", "S", "Sn", "S", "S", "Sn", "S", "S", "Sn", "S", "S", "Sn", "S", "S", "Sn", "S", "S", "Sn", "S", "S", "Sn", "S", "S", "Te", "Te", "Te", "Te", "Te", "Te", "Te", "Zr", "Zr", "Zr", "Zr", "Zr", "Zr", "Zr", "Si", "Si", "Si", "Si", "Si", "Si", "Si", "Si", "Si", "Si", "Si", "Si", "Si", "Si", "Zr", "Zr", "Zr", "Zr", "Zr", "Zr", "Zr", "Te", "Te", "Te", "Te", "Te", "Te", "Te"], "positions_A": [[1.046, 10.727, 19.001], [1.044, 12.759, 20.588], [2.864, 11.864, 17.594], [2.877, 13.887, 19.184], [2.88, 15.948, 20.732], [4.714, 14.989, 17.754], [1.046, 17.042, 19.295], [1.044, 19.163, 20.752], [2.864, 18.086, 17.823], [2.878, 20.199, 19.267], [2.88, 22.364, 20.645], [4.717, 21.19, 17.754], [1.046, 23.354, 19.128], [1.043, 25.541, 20.465], [2.86, 24.326, 17.598], [2.877, 26.519, 18.941], [2.88, 28.677, 20.325], [4.72, 27.526, 17.428], [1.046, 29.696, 18.836], [1.043, 31.805, 20.3], [2.859, 30.764, 17.365], [2.876, 32.879, 18.854], [2.879, 34.93, 20.408], [4.715, 34.001, 17.426], [-0.01, 21.715, 14.123], [0.01, 18.089, 14.115], [-0.009, 14.462, 14.123], [0.008, 10.841, 14.109], [-0.002, 7.231, 14.105], [-0.004, 3.622, 14.107], [0.009, 0.012, 14.11], [1.828, 19.902, 12.718], [1.828, 16.276, 12.718], [1.826, 12.657, 12.716], [1.832, 9.039, 12.709], [1.823, 5.426, 12.709], [1.832, 1.813, 12.71], [1.826, 23.52, 12.715], [0.0, 19.899, 10.578], [0.0, 16.279, 10.578], [-0.0, 12.66, 10.576], [0.001, 9.043, 10.573], [-0.001, 5.426, 10.572], [0.001, 1.81, 10.573], [-0.0, 23.517, 10.576], [1.827, 21.708, 10.571], [1.828, 18.089, 10.572], [1.827, 14.469, 10.571], [1.828, 10.852, 10.568], [1.828, 7.234, 10.566], [1.827, 3.618, 10.566], [1.829, 0.002, 10.568], [0.0, 21.706, 8.432], [0.0, 18.089, 8.432], [0.0, 14.471, 8.432], [0.0, 10.853, 8.432], [0.0, 7.235, 8.432], [0.0, 3.618, 8.432], [0.0, 0.0, 8.432], [1.828, 19.897, 7.026], [1.828, 16.28, 7.026], [1.828, 12.662, 7.026], [1.828, 9.044, 7.026], [1.828, 5.427, 7.026], [1.828, 1.809, 7.026], [1.828, 23.515, 7.026]]}}], "notes_on_the_results": {"notes": ["in the slab's own method the sheet's conduction edge lies at +0.06 eV from the Fermi level, so with 0.1 eV of smearing electrons enter that band and hold the Fermi level there; the electron barrier uses HSE06's edge with its spin–orbit shift, which lies at +0.23 eV from that one"]}, "run_times": ["starting structure from the learned potential PET-MAD, 2 runs (48 to 66 atoms): 21 to 38 s each on 16 vCPUs (AMD EPYC, Intel Xeon).", "r²SCAN+rVV10 relaxation in our DFT code, 2 runs (48 to 66 atoms): 114 to 324 s each on 16 vCPUs (AMD EPYC).", "r²SCAN+rVV10 single point in our DFT code, 2 runs (48 to 66 atoms): 76 to 257 s each on 16 vCPUs (AMD EPYC).", "r²SCAN+rVV10 single points on the whole and its two parts in our DFT code, 2 runs (48 to 66 atoms): 136 to 169 s each on 16 vCPUs (AMD EPYC)."]}